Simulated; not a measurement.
{"property": "capture of carriers at a defect's level", "host": "4H-SiC", "formula": "SiC", "space_group": "P6_3mc", "defect": "C on a site of Si next to an interstitial N", "symbol": "C_Si–N_i", "level": "(+1/0)", "lies_on": "the quasi-cubic site of Si", "method": "Every value is calculated by DFT, and not measured, in our plane-wave PAW DFT code. Each is under its method's name: the screened hybrid HSE06; DD-r²SCAN, which is r²SCAN with a share of 1/ε∞ = 0.151 of unscreened exact exchange; the middle-range hybrid HISS; or plain r²SCAN, whose gap is too narrow. The cell has 160 sites, on r²SCAN's lattice, with a shifted 2×2×2 k-mesh and smooth cutoffs centred on 480 eV (HSE06 and HISS) and 510 eV (DD-r²SCAN and r²SCAN). Each charge's start came from a search of many sites, shapes and spins in r²SCAN and HSE06, on an earlier build. HSE06 relaxed those starts. To find two states that a downhill path joins, one charge's structure is then given the other charge and relaxed. Each method relaxed both states at those spins, and followed each along the line through the minima, with closed shells kept unpolarised. Lower electronic states were searched for at both minima's structures, and not at the other points. The points take a looser SCF tolerance than the default, which moved a test's energy by under 0.2 meV. Where the carrier leaves its orbital on the defect, the difference of the two curves is extended as a straight line. Levels have Kumagai and Oba's correction (Phys. Rev. B 89, 195205), and count from that method's own band edges. The ions beyond the cell are added, as a second vibration that a point charge displaces, to the relaxation energies, Huang–Rhys factors, light, barriers and cross-sections. Cross-sections follow Alkauskas, Yan and Van de Walle (Phys. Rev. B 90, 075202), on each method's anharmonic curves. All take HSE06's electron–phonon coupling with the bands within 26 meV of the edge, uncorrected for the cell's charge, and a point charge's Sommerfeld factor at HSE06's harmonic mean mass. That analysis is by our own code. There is no spin–orbit coupling, dispersion term, vibrational entropy or narrowing of the gap by vibrations.", "lab_check": {"result": "This kind missed most of the marks that were set before it was compared with measurements. Only its levels passed. The figures are HSE06's, mostly for Si, Ge and GaN, and no gate oxide or silicon nitride was checked.", "levels": "Passed in HSE06 and DD-r²SCAN, and missed in the other two. 55 of 57 were found, and missed by 0.13 eV on average (10% of the gap), and by up to 0.67. DD-r²SCAN's missed by 0.13, HISS's by 0.18 and r²SCAN's by 0.28. Differences within a host missed by 0.14 eV, which is 90% of their mean size, though those over 0.2 eV had the right sign in 93% of pairs. The only three in oxides (Ga₂O₃ and ZnO) were all about 0.4 eV too shallow (34 to 71% of their depth). HSE06's gaps of GaN and AlN are 8% too narrow, and the other hybrids' 5 to 16% too wide. Oxides' gaps may be further off.", "relaxation_energies": "Missed. 20 were too large by 0.17 eV on average (53% of the measured mean), as an offset and not a factor, and the other hybrids' were larger still. In GaN about 0.07 eV of that comes from how the measured ones are defined. Changes within a host were good to 28%, and those over 0.1 eV had the right sign in 96% of pairs. Ten phonon energies were 37% too low, largely as they leave out the ions beyond the cell.", "light": "Missed. All 16 energies were too low, by 0.45 eV on average (17%; DD-r²SCAN's missed by 12% and HISS's by 11%) and by up to 1.3 in ZnO, though changes over 0.2 eV within a host all had the right sign. Ten widths in GaN were within 11% on average, but their order was unreliable.", "cross_sections": "Missed badly. 30 of 44 got a value. The 16 that release under three times their relaxation energy were off by a median factor of 10, and by up to 10⁵. The other 14 were off by a median factor of about 6,000, and by up to 10¹⁰ or more, nearly all too low, as were all 7 at attractive centres.", "barriers": "Missed. The cross-sections' own had a value for only 11, which missed by 0.02 eV on average, or as much as their size. Of the 16 classical barriers on the curves, 8 were under 0.1 eV, and the rest were 0.12 to 2.3 eV. So a high barrier or a small cross-section here doesn't show that the real capture is slow."}, "known_error": "A random sample, of 69 levels of 25 defects, was repeated in HSE06 in a cell about twice as large, at one k-point. In gaps over 2 eV the levels moved by 0.3% of the gap on average, the relaxation energies by 1.5% of their mean and the barriers by 5% of theirs. In narrower gaps those were 1.3%, 7% and 27%, the last mostly in a few cases. Cross-sections typically moved under twofold, but at worst by over 10⁵ (in Ge). By the later, fuller set of those repeats, about one in nine distances between the minima, and one in seven Huang–Rhys factors, moved by 10% or more. Searching 26 crossings in all coordinates changed their barriers by about 20% of their mean, and lowered 5 by over 0.1 eV. In a small cell, VASP's HSE06 repeated 172 sums of the two relaxation energies to 0.3% of their mean in the wider gaps, and to 0.5% in the narrower. In one more it ended in another electronic state, and was 55% higher. A barrier that rests on an extended curve is rough. Searching 61 defects again, with three times the random moves, found a lower state at 7 of their 183 stable charges (4%).", "definitions": "Q is the mass-weighted distance along the straight line from the higher charge's minimum (x = 0) to the lower's (x = 1). A charge's relaxation energy is its energy at the other's structure above its own minimum. Its phonon energy is from the cell's curvature along Q about that minimum, and its Huang–Rhys factor counts the phonons in its relaxation. A barrier on the curves is the least classical energy at which the two states meet, with the carrier at its band's edge. Tunnelling or a crossing off the line can make a real activation energy far lower, and a repulsive centre's field adds to it. Marcus's is (released − λ)²/4λ, for the mean relaxation energy λ, where the two are within twofold. A capture is inverted if it releases more than the final charge's relaxation energy. Light's energies are vertical ones, between the level and that band's edge. They're given where they lie in the gap and both charges keep the carrier on the defect, and don't show that it glows. A width is at half height, for a Gaussian. It takes one vibration along the line for all those in the cell, and so is narrower than they would give wherever soft and stiff ones both take part. A cross-section is for direct capture by many phonons alone, into one final structure, and is the coefficient over √(3kT/m), with the density-of-states mass. It leaves out capture through excited or hydrogen-like states, other vibrations, Auger capture and light, so a real one can be far larger. The carrier is taken to be in its band, though many oxides trap holes by themselves. A host's atom between the sites, with an empty site beside it, has sometimes just swung aside by about 1 Å, with its bonds whole. A small v is a vacancy.", "notes_with_values_in_HSE06_unless_they_name_another_method": ["Some of these results are doubtful; see the notes after them."], "band_gap_eV": {"HSE06": 3.14, "DD-r²SCAN": 3.5, "HISS": 3.68, "r²SCAN": 2.61}, "level_above_valence_band_eV": {"HSE06": 1.26, "DD-r²SCAN": 1.29, "HISS": 1.45, "r²SCAN": 0.84}, "distance_between_the_minima_u½Å": {"HSE06": 0.73, "DD-r²SCAN": 0.73, "HISS": 0.74, "r²SCAN": 0.7}, "longest_move_of_an_atom_Å": {"HSE06": 0.09, "DD-r²SCAN": 0.09, "HISS": 0.09, "r²SCAN": 0.08}, "part_of_each_relaxation_energy_from_ions_beyond_the_cell_eV": 0.09, "states": [{"charge": 1, "net_spin_μB": 0, "structure_in_HSE06": "One N lies 0.60 Å from a 4-fold site of C, with 1 C at 1.32 Å and 2 Si at 1.76 to 1.79 Å. One C lies on a 4-fold site of Si, with 4 C at 1.47 to 1.65 Å. Those two atoms are 2.41 Å apart. Of the host's other atoms, these have drawn apart: Si–C from 1.90 to 2.62 Å and C–Si from 1.88 to 2.59 Å.", "relaxation_energy_eV": {"HSE06": 0.48, "DD-r²SCAN": 0.48, "HISS": 0.53, "r²SCAN": 0.43}, "phonon_energy_meV": {"HSE06": 77, "DD-r²SCAN": 78, "HISS": 81, "r²SCAN": 75}, "Huang_Rhys_factor": {"HSE06": 5.8, "DD-r²SCAN": 5.8, "HISS": 6.1, "r²SCAN": 5.3}}, {"charge": 0, "net_spin_μB": 1, "structure_in_HSE06": "One N lies 0.67 Å from a 4-fold site of C, with 1 C at 1.37 Å and 2 Si at 1.71 to 1.72 Å. One C lies on a 4-fold site of Si, with 4 C at 1.50 to 1.69 Å. Those two atoms are 2.47 Å apart. Of the host's other atoms, these have drawn apart: Si–C from 1.90 to 2.54 Å and C–Si from 1.88 to 2.59 Å.", "relaxation_energy_eV": {"HSE06": 0.49, "DD-r²SCAN": 0.5, "HISS": 0.54, "r²SCAN": 0.45}, "phonon_energy_meV": {"HSE06": 81, "DD-r²SCAN": 83, "HISS": 86, "r²SCAN": 80}, "Huang_Rhys_factor": {"HSE06": 5.7, "DD-r²SCAN": 5.7, "HISS": 6.0, "r²SCAN": 5.3}}], "electron_capture": {"reaction": "C_Si–N_i(+1) + e⁻ → C_Si–N_i(0)", "centre": "attractive", "energy_released_eV": {"HSE06": 1.88, "DD-r²SCAN": 2.21, "HISS": 2.23, "r²SCAN": 1.77}, "barrier_rests_on_an_extended_curve_in": "r²SCAN", "barrier_on_the_curves_eV": {"HSE06": 1.13, "DD-r²SCAN": 1.69, "HISS": 1.46, "r²SCAN": 1.07}, "Marcus's_barrier_eV": {"HSE06": 1.01, "DD-r²SCAN": 1.51, "HISS": 1.34, "r²SCAN": 1.0}, "emitted_light_eV": {"HSE06": 1.39, "DD-r²SCAN": 1.71, "HISS": 1.69, "r²SCAN": 1.32}, "its_width_at_0_K_eV": {"HSE06": 0.48, "DD-r²SCAN": 0.49, "HISS": 0.52, "r²SCAN": 0.46}, "absorbed_light_that_frees_the_carrier_eV": {"HSE06": 2.36, "DD-r²SCAN": 2.69, "HISS": 2.76, "r²SCAN": 2.2}, "doubts_on_the_cross_section": "In HSE06 the capture releases over three times its relaxation energy, where one vibration gives far too little, and other routes usually take over. An attractive centre often captures much faster through its hydrogen-like states.", "direct_multiphonon_cross_section_at_300_K_cm²": {"HSE06": 4.3e-20, "DD-r²SCAN": 4.1e-22, "HISS": 1.9e-21, "r²SCAN": 8.1e-20}, "its_range_among_the_hybrids_in_decades": 2.0, "in_HSE06": {"coupling_eV_per_u½Å": 0.034, "coupling_taken_at": "C_Si–N_i(0)", "Sommerfeld_factor_at_300_K": 9.5, "coefficient_at_300_K_cm³_per_s": 8.4e-13, "cross_section_cm²": {"150 K": 5.5e-20, "450 K": 6.9e-20}, "its_activation_energy_near_300_K_eV": 0.01}}, "hole_capture": {"reaction": "C_Si–N_i(0) + h⁺ → C_Si–N_i(+1)", "centre": "neutral", "energy_released_eV": {"HSE06": 1.26, "DD-r²SCAN": 1.29, "HISS": 1.45, "r²SCAN": 0.84}, "barrier_on_the_curves_eV": {"HSE06": 0.37, "DD-r²SCAN": 0.4, "HISS": 0.46, "r²SCAN": 0.11}, "Marcus's_barrier_eV": {"HSE06": 0.31, "DD-r²SCAN": 0.33, "HISS": 0.39, "r²SCAN": 0.09}, "emitted_light_eV": {"HSE06": 0.78, "DD-r²SCAN": 0.81, "HISS": 0.92, "r²SCAN": 0.41}, "its_width_at_0_K_eV": {"HSE06": 0.47, "DD-r²SCAN": 0.48, "HISS": 0.51}, "absorbed_light_that_frees_the_carrier_eV": {"HSE06": 1.75, "DD-r²SCAN": 1.79, "HISS": 1.99, "r²SCAN": 1.29}, "direct_multiphonon_cross_section_at_300_K_cm²": {"HSE06": 6.8e-18, "DD-r²SCAN": 5.1e-18, "HISS": 2.5e-18, "r²SCAN": 1.4e-16}, "its_range_among_the_hybrids_in_decades": 0.4, "in_HSE06": {"coupling_eV_per_u½Å": 0.017, "coupling_taken_at": "C_Si–N_i(+1)", "Sommerfeld_factor_at_300_K": 1.0, "coefficient_at_300_K_cm³_per_s": 6.2e-11, "cross_section_cm²": {"150 K": 8e-18, "450 K": 7.9e-18}, "its_activation_energy_near_300_K_eV": 0.0}}, "agreement_between_methods": {"the_level_lies": {"in the gap's lower half": "HSE06, DD-r²SCAN, HISS and r²SCAN"}, "the_lower_barrier_on_the_curves_is": {"the hole's": "HSE06, DD-r²SCAN, HISS and r²SCAN"}, "the_electron's_capture_is": {"inverted": "HSE06, DD-r²SCAN, HISS and r²SCAN"}, "the_hole's_capture_is": {"inverted": "HSE06, DD-r²SCAN, HISS and r²SCAN"}, "range_of_λ_among_the_hybrids_as_percent_of_its_mean": 10}, "atoms_in_HSE06": {"orbital_that_takes_the_carrier": "By Löwdin's projections at x = 0.5 and one k-point, which can make like atoms differ, it has 62% on C2 (mostly p) and 6% on N1 (mostly p), and 3% on the half of the atoms that is furthest from the defect.", "bonds_and_near_distances_that_change_most_Å_from_+1_to_0": ["C2–Si3 1.948 → 1.856", "Si2–N1 1.789 → 1.722", "Si1–N1 1.762 → 1.705", "C2–N1 1.319 → 1.373", "C5–C1 1.653 → 1.687", "Si4–C4 1.908 → 1.881"], "columns": "atom | place at x = 0, in Å from the defect's middle | move to x = 1, in Å | moments at x = 0 and 1, in μB | Bader charges likewise", "nearest_atoms": ["N1 | 0.77 0.75 -0.55 | 0.02 0.07 -0.04 | 0.00 0.10 | -1.97 -2.03", "C1 | -0.77 -0.75 0.55 | 0.05 -0.02 0.00 | 0.00 0.03 | 0.05 0.07", "C2 | 0.60 -0.30 0.23 | 0.06 -0.01 -0.06 | 0.00 0.51 | 0.08 -0.32", "C3 | -0.67 -0.65 2.19 | -0.01 -0.02 -0.01 | 0.00 0.03 | -2.05 -2.11", "C4 | -0.67 -2.27 -0.11 | -0.02 -0.02 0.02 | 0.00 0.04 | -2.04 -2.09", "C5 | -1.99 0.16 -0.09 | 0.01 -0.01 0.00 | 0.00 0.00 | -2.05 -2.09", "Si1 | 0.90 0.40 -2.27 | 0.00 0.02 0.03 | 0.00 0.04 | 2.94 2.96", "Si2 | 0.91 2.28 0.38 | -0.01 -0.01 -0.03 | 0.00 0.03 | 2.94 2.96", "Si3 | 2.46 -0.76 0.56 | -0.04 0.00 -0.02 | 0.00 0.05 | 2.86 2.88", "Si4 | -2.20 -3.26 0.45 | 0.00 -0.01 0.00 | 0.00 0.01 | 2.86 2.86"]}, "curves_in_HSE06": {"columns": "x | Q in u½Å | the cell's energy in eV above its own minimum, of C_Si–N_i(+1) | of C_Si–N_i(0). Brackets mark a point that the curve leaves out, as one charge's electrons are changing their state there or before it, and a dash one that wasn't obtained.", "points": ["-2.76 | -2.02 | 2.579 | (4.444)", "-1.99 | -1.46 | 1.385 | 3.089", "-1.28 | -0.94 | 0.590 | 1.909", "-0.61 | -0.44 | 0.136 | 0.995", "0.00 | 0.00 | 0.000 | 0.401", "0.25 | 0.18 | 0.024 | 0.229", "0.50 | 0.37 | 0.096 | 0.103", "0.75 | 0.55 | 0.217 | 0.026", "1.00 | 0.73 | 0.387 | 0.000", "1.58 | 1.16 | 0.979 | 0.147", "2.17 | 1.59 | 1.854 | 0.610", "2.76 | 2.02 | 2.994 | 1.409", "3.36 | 2.46 | 4.431 | 2.609"]}, "repeats": {"HSE06_in_96_sites_at_one_k_point": {"level_above_valence_band_eV": 1.22, "distance_u½Å": 0.72, "relaxation_energies_eV": [0.47, 0.48], "barriers_eV": {"electron": 1.24, "hole": 0.34}, "sum_of_that_cell's_own_two_relaxation_energies_at_those_structures_eV": {"HSE06 in our DFT code": 0.746, "HSE06 in VASP 6.6.1, at 600 eV": 0.741, "the RPA on HSE06's orbitals, in our DFT code, for which one k-point is rough, above all in a narrow gap": 0.755}}, "HSE06_in_320_sites_at_one_k_point": {"level_above_valence_band_eV": 1.24, "distance_u½Å": 0.77, "relaxation_energies_eV": [0.47, 0.49], "barriers_eV": {"electron": 1.2, "hole": 0.36}, "cross_sections_at_300_K_cm²": {"electron": 1.7e-20, "hole": 6e-18}}}, "host_crystal": {"primitive_cell_Å": ["3.0779 0.0000 0.0000", "-1.5390 2.6655 0.0000", "0.0000 0.0000 10.0772"], "supercell_matrix": [[0, 4, 0], [2, -1, -1], [-5, -2, 0]], "nearest_image_Å": 12.3, "means_over_directions_in_r²SCAN": {"optical_permittivity": 6.64, "static_permittivity": 10.0, "mean_longitudinal_optical_phonon_meV": 121}, "masses_of_one_band_and_valley_in_HSE06": {"electron": {"density_of_states": 0.35, "harmonic_mean": 0.34}, "hole": {"density_of_states": 1.6, "harmonic_mean": 0.68}}}, "notes_on_the_results": {"notes_with_values_in_HSE06_unless_they_name_another_method": ["This C_Si–N_i(+1) lies 0.25 eV above the lowest that was found at that charge, which lies on the hexagonal site of Si. The level between the two charges' lowest states, which needs a change of site, is at 1.51 eV from the valence band's edge.", "The search for starts, in HSE06 or r²SCAN, met a state well under its own lowest C_Si–N_i(+1), at this charge or another, in which the host had rearranged further or another defect had formed. That state wasn't taken as a start.", "The search for starts, in HSE06 or r²SCAN, met a state well under its own lowest C_Si–N_i(0), at this charge or another, in which the host had rearranged further or another defect had formed. That state wasn't taken as a start."]}, "run_times": ["HSE06 relaxation and search for lower electronic states in our DFT code, 4 runs (161 atoms): 26 to 66 s each on one H100.", "HSE06 in our DFT code: both charges' relaxations, the points of both curves, and the searches for lower electronic states, 3 runs (97 to 321 atoms): 95 to 283 s each on one H100.", "HSE06 relaxation of the perfect supercell, and band edges in the primitive cell, in our DFT code (160 atoms): 14 s on one H200.", "HSE06 electron–phonon couplings with the band edges in our DFT code, 2 runs (161 to 321 atoms): 133 to 279 s each on one H100.", "DD-r²SCAN in our DFT code: both charges' relaxations, the points of both curves, and the searches for lower electronic states (161 atoms): 262 s on one H100.", "DD-r²SCAN relaxation of the perfect supercell, and band edges in the primitive cell, in our DFT code (160 atoms): 15 s on one H200.", "HISS in our DFT code: both charges' relaxations, the points of both curves, and the searches for lower electronic states (161 atoms): 231 s on one H100.", "HISS relaxation of the perfect supercell, and band edges in the primitive cell, in our DFT code (160 atoms): 38 s on one H200.", "r²SCAN in our DFT code: both charges' relaxations, the points of both curves, and the searches for lower electronic states (161 atoms): 1,342 s on 32 vCPUs (Intel Xeon 6975P-C).", "r²SCAN relaxation of the perfect supercell, and band edges in the primitive cell, in our DFT code (160 atoms): 17 s on 32 vCPUs (AMD EPYC).", "HSE06 relaxation of the perfect supercell, and band edges in the primitive cell, in our DFT code, 2 runs (96 to 320 atoms): 11 to 15 s each on one H100.", "two points in the RPA on HSE06's orbitals in our DFT code, in the small cell, 2 runs (97 atoms): 139 to 225 s each on one H100."]}